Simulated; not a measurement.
{"formula": "MnH2P2O7", "space_group": "C2/c", "property": "dielectric response", "method": {"name": "r²SCAN+U (U = 1.7 eV on Mn) finite displacements for the vibrations and the Born charges, by forces and Berry phases, and HSE06 perturbation theory for the electronic permittivity, at 0 K, in its magnetic order", "program": "dft", "known_error": "In our tests of this method on magnetic insulators in which HSE06 gave a value, most of them with a U, the electronic permittivity was typically 5% from the measured one (12 crystals, whose mean errors reached 10%), and the static one typically 7% (15, many measured at room temperature, whose mean errors reached 21%), but no tested crystal was molecular or hydrogen-bonded."}, "notes": ["Perturbation theory here doesn't take r²SCAN with spin, so the electronic permittivity is HSE06's, on the same structure.", "Any group that turns in the real crystal, and would add to the static permittivity, is held here in one orientation.", "The indices and the reflectance, at normal incidence, hold well below the gap and above the vibrations, and the polarisability is by Clausius and Mossotti's relation. A single permittivity is a mean over directions, and the single index and the reflectance follow from the mean electronic permittivity. The principal indices are listed lowest first, and the birefringence is their spread.", "Tensors have x along a and y in the plane of a and b, and a Born tensor is that of the atom at its site's listed position, with a row for each direction of the field. An element's sites are numbered in the structure's order.", "The listed frequencies are harmonic, at Γ and transverse, with each degenerate set given once. Stability away from Γ wasn't calculated.", "The remaining notes are on the crystal's structure and ground state.", "In our tests on oxides of divalent Mn or Ni, the gap in r²SCAN with a U was mostly too narrow, by up to 1.8 eV.", "r²SCAN+U can choose the wrong magnetic order, or give one to a crystal that really has none."], "caution": "Some of these results are doubtful; see the notes after them.", "values": {"static_permittivity": 6.82, "electronic_permittivity": 2.56, "ionic_permittivity": 4.25, "refractive_index": 1.6, "principal_refractive_indices": [1.567, 1.593, 1.643], "birefringence": 0.076, "reflectance_below_the_gap": 0.053, "electronic_polarisability_Å3_per_formula_unit": 10.6, "static_permittivity_tensor": [[6.68, 0, -0.04], [0, 7.36, 0], [-0.04, 0, 6.42]], "electronic_permittivity_tensor": [[2.52, 0, -0.03], [0, 2.7, 0], [-0.03, 0, 2.48]], "born_charges_e": [{"site": "Mn", "mean": 2.56, "tensor": [[2.54, 0.05, -0.01], [-0.2, 2.62, -0.09], [-0.09, -0.27, 2.52]]}, {"site": "H", "mean": 0.82, "tensor": [[0.36, 0.01, -0.01], [0.25, 1.68, -0.3], [-0.06, -0.3, 0.42]]}, {"site": "P", "mean": 3.49, "tensor": [[3.66, 0.05, -0.22], [0.44, 3.46, -0.24], [-0.1, 0.03, 3.34]]}, {"site": "O1", "mean": -1.71, "tensor": [[-2.71, 0, 0.87], [0, -1.2, 0], [0.75, 0, -1.22]]}, {"site": "O2", "mean": -1.56, "tensor": [[-1.16, -0.26, -0.13], [-0.36, -2.04, -0.56], [-0.2, -0.72, -1.48]]}, {"site": "O3", "mean": -1.52, "tensor": [[-1.17, 0.01, -0.53], [-0.11, -1.71, 0.32], [-0.45, 0.23, -1.67]]}, {"site": "O4", "mean": -1.66, "tensor": [[-1.61, 0.4, 0.46], [0.36, -2.1, -0.29], [0.47, -0.18, -1.26]]}], "infrared_active_frequencies_cm-1": [109, 115, 127, 141, 143, 174, 181, 182, 186, 231, 257, 274, 323, 363, 390, 393, 449, 466, 487, 522, 551, 582, 736, 867, 892, 906, 924, 949, 1095, 1107, 1220, 1230, 1286, 1300, 2818, 2869], "permittivity_that_each_adds": [0.51, 0.08, 0.45, 0.39, 0.0, 0.13, 0.2, 0.62, 0.04, 0.11, 0.11, 0.24, 0.05, 0.04, 0.03, 0.17, 0.15, 0.0, 0.01, 0.07, 0.08, 0.0, 0.05, 0.09, 0.09, 0.02, 0.0, 0.1, 0.09, 0.04, 0.01, 0.07, 0.04, 0.05, 0.09, 0.01], "other_optical_frequencies_cm-1": [98, 99, 131, 141, 149, 161, 173, 179, 273, 307, 345, 385, 398, 451, 463, 483, 539, 567, 580, 738, 864, 910, 919, 954, 969, 1100, 1154, 1210, 1228, 1278, 1309, 2809, 2862], "highest_polar_longitudinal_frequency_cm-1": 2963}, "structure": {"cell": {"a": 7.107, "b": 7.893, "c": 9.412, "beta": 101.03}, "sites": [["Mn", "4a", 0, 0, 0], ["H", "8f", 0.2016, 0.2947, 0.1417], ["P", "8f", 0.1686, 0.3774, 0.687], ["O", "4e", 0, 0.5303, 0.25], ["O", "8f", 0.0935, 0.2246, 0.6033], ["O", "8f", 0.1807, 0.1745, 0.1725], ["O", "8f", 0.2439, 0.0158, 0.8889]], "relaxed_in": "r²SCAN+U (U = 1.7 eV on Mn)", "starting_structure": "a calculated one from the Materials Project"}, "ground_state": {"method": "r²SCAN+U", "program": "dft", "energy_above_hull_meV_per_atom": 0, "magnetic_order": "antiferromagnetic"}, "notes_on_the_results": {"notes": ["Of the 4.25 that the ions add to the mean permittivity, 0.62 comes from the vibration at 182 cm⁻¹ (kinetic energy 68% Mn and 24% O), 0.51 from that at 109 cm⁻¹ (59% Mn and 38% O) and 0.45 from that at 127 cm⁻¹ (49% O and 48% Mn). The polar vibrations' mean frequency, weighted by what each adds and taken over inverse squares, is 176 cm⁻¹.", "The lowest optical vibration's kinetic energy is 67% O and 32% P, and the highest one's 93% H.", "A proton lies in a short hydrogen bond, which harmonic vibrations describe poorly.", "The structure's symmetry forbids piezoelectricity.", "For comparison, the crystal was relaxed again and calculated wholly in PBEsol, with a U of 3.9 eV on Mn. Its volume there is 0.2% larger. Its gap on the k-mesh is then 4.61 eV. That gives a mean electronic permittivity of 2.77 and a static one of 7.95, with the lowest vibration at 94 cm⁻¹. That relaxation, and any run in PBEsol with phonons or Berry phases, count in this record's times, but not in its values."]}, "run_times": {"this_property": ["r²SCAN+U finite-difference Γ-point phonons with their ground state (48 atoms, 24 k-points, spin-polarised): 37 min on 16 vCPUs (Intel Xeon).", "r²SCAN+U single point with Berry-phase polarisation, 37 runs (48 atoms, 36 k-points, spin-polarised): 23 to 67 s each on 16 vCPUs, summing to 30 min.", "HSE06 single point (48 atoms, 6 k-points, spin-polarised): 43 s on 16 vCPUs (Intel Xeon).", "HSE06 DFPT permittivity and Born charges with their ground state (48 atoms, 6 k-points, further k-points of its own for the field's response, spin-polarised): 5.8 min on 32 vCPUs (Intel Xeon).", "PBEsol+U single point, 2 runs (48 atoms, spin-polarised): 13 s (72 k-points) and 16 s (24 k-points) on 16 vCPUs (AMD EPYC).", "PBEsol+U relaxation (48 atoms, 24 k-points, spin-polarised, 10 steps): 28 s on 16 vCPUs (AMD EPYC).", "PBEsol+U single point with band energies, 3 runs (48 atoms, 72 k-points, spin-polarised): from 15 s (bands at 10 k-points) to 60 s (bands at 35 k-points) on 16 vCPUs, summing to 2.2 min.", "PBEsol+U DFPT Γ-point phonons, permittivity and Born charges with their ground state (48 atoms, 24 k-points, further k-points of its own for the field's response, spin-polarised): 6.8 min on 16 vCPUs (Intel Xeon).", "Together these used 24 vCPU-hours."]}}